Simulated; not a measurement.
{"material": "amorphous In₆₁Sn₃₄Si₅ oxide", "family": "amorphous oxide semiconductors", "design": {"base": "In", "second": "Sn", "second_percent": 34, "third": "Si", "third_percent": 5, "fourth": null, "fourth_percent": 0}, "nominal_atomic_percent": {"In": 22.63, "O": 62.89, "Si": 1.86, "Sn": 12.62}, "method": "One cell of this glass, which learned potentials quenched from the melt and DFT then relaxed. One cell's values scatter about the glass's. Springs kept the hot anions from pairing. So fast a quench leaves more disorder than a real glass has, and the composition may really crystallise or unmix. VASP then calculated the cells in r²SCAN+rVV10 at one k-point, without spin. A cell counts as relaxed if no force is over 0.15 eV/Å. A learned potential proposes how the ions follow a strain or a field, and directions in which it slides are pinned. That can leave one cell's modulus a fifth too high. The moduli are Voigt's averages, an upper bound. Neighbours are counted within 1.32 times the cation's usual distance to its three nearest anions, and their means are over the cations. The mean bond length averages each kind of bond's median. The formation energy is from the elements' crystals and molecules, whose runs had their own cutoff and k-meshes, with no correction. The electrons' responses are plain r²SCAN's. ε∞ is from our DFT code, by perturbation theory on a 3×3×3 mesh, with the cells as VASP had relaxed them. The ions' part of κ is VASP's, with Born charges from a finite field at one k-point. The spectrum is VASP's, of independent electrons on a 3×3×3 mesh, with the empty bands raised by HSE06's shift. Tauc's line is fitted where α is 30,000 to 200,000 per cm, and no gap is given where it ends well below the cells' lowest transitions. The index is at 633 nm, from our DFT code's ε∞, with that spectrum's dispersion.", "check_against_measurements": {"summary": "Against measurements on dense films and bulk glasses of oxides and oxynitrides, this method's mean error, and its root-mean-square error in a change, were: density 1% low and 5% (45 cases); Young's modulus 18% low and 21% (29 cases); index 1% high and 3% (34 cases); dielectric constant κ 3% low and 37% (76 cases); Tauc gap 13% low and 23% (31 cases, and 1 with no value). Over amorphous materials of all sorts, they were 1% high and 2% for 50 bond lengths, and 1% high and 13% for 53 coordination numbers. No formation energy or thermal conductivity was compared. Those cases had ε∞ from VASP's finite field at one k-point, so the index and κ with our DFT code's ε∞ haven't been compared with measurements.", "properties": {"density": {"bar": "met", "least_change_taken_as_resolved": "12%"}, "Young's modulus": {"bar": "missed, with an error in a change of 21% (23% among films), against a bar of 11% and 64% for predicting no change", "least_change_taken_as_resolved": "26%"}, "refractive index": {"bar": "missed, with an error in a change of 4.1% among films, against a bar of 3.5% and 19% for predicting no change", "least_change_taken_as_resolved": "7%"}, "dielectric constant κ": {"bar": "missed, with an error in a change of 37% (45% among films), against a bar of 15% and 90% for predicting no change", "least_change_taken_as_resolved": "57%"}, "mean bond length": {"bar": "missed, with an error in a change of 2.7% among films, against a bar of 2% and 22% for predicting no change", "least_change_taken_as_resolved": "4%"}, "mean coordination number": {"bar": "missed, with an error in a change of 13% (15% among films), against a bar of 10% and 69% for predicting no change", "least_change_taken_as_resolved": "17%"}}}, "atoms_in_the_cell": {"In": 22, "O": 61, "Si": 2, "Sn": 12}, "density_g_per_cm3": 6.423, "youngs_modulus_gpa": 97.939, "mean_coordination": 5.417, "mean_bond_length_angstrom": 2.085, "formation_energy_ev_per_atom": -1.845, "static_dielectric_constant": 14.807, "refractive_index": 2.11, "bulk_modulus_gpa": 110.6, "shear_modulus_gpa": 36.209, "electronic_dielectric_constant": 4.21, "hse06_gap_between_levels_at_gamma_ev": 2.313, "failures": [], "structure_from_the_learned_potential": {"cubic_cell_side_angstrom": 10.899, "positions_angstrom": {"In": [[3.365, 3.1, 7.475], [10.066, 5.328, 9.192], [7.062, 3.859, 9.377], [2.8, 9.433, 9.328], [6.449, 6.273, 3.758], [7.163, 6.011, 0.708], [2.536, 1.082, 1.944], [2.485, 6.339, 9.236], [8.395, 3.758, 6.513], [3.135, 5.793, 4.421], [8.726, 1.2, 9.437], [4.763, 8.315, 0.87], [5.981, 0.986, 7.284], [5.237, 10.016, 3.634], [2.631, 8.944, 6.245], [9.228, 8.082, 3.334], [0.906, 1.18, 7.463], [4.239, 4.346, 1.32], [1.102, 5.672, 1.371], [6.903, 2.543, 2.309], [10.291, 2.521, 1.477], [0.061, 8.639, 0.409]], "O": [[5.347, 3.604, 3.116], [6.429, 1.081, 0.976], [2.567, 2.962, 3.366], [4.012, 4.244, 5.659], [2.118, 7.588, 4.699], [4.492, 1.71, 6.114], [3.253, 7.858, 7.937], [0.949, 5.676, 8.035], [6.474, 4.21, 7.41], [8.965, 3.171, 8.617], [6.47, 7.271, 7.463], [7.532, 4.714, 4.662], [8.571, 9.585, 6.526], [6.122, 9.847, 7.888], [3.947, 5.009, 8.324], [0.497, 7.596, 2.28], [10.828, 3.868, 10.619], [6.549, 10.672, 5.196], [1.525, 10.095, 1.614], [8.591, 3.633, 2.028], [6.188, 7.543, 10.451], [9.871, 3.43, 4.925], [1.272, 2.031, 0.579], [3.896, 2.265, 0.746], [0.399, 8.251, 6.618], [6.367, 9.388, 1.983], [0.666, 9.255, 9.47], [1.671, 2.687, 8.856], [0.3, 6.596, 10.622], [0.431, 1.411, 3.258], [1.797, 2.419, 6.104], [7.725, 10.216, 10.135], [4.25, 10.245, 10.619], [2.987, 7.714, 10.751], [10.143, 0.313, 8.276], [8.167, 5.517, 9.949], [9.261, 1.02, 0.55], [8.005, 0.88, 3.167], [5.473, 6.309, 1.914], [6.699, 1.748, 9.234], [6.11, 4.083, 0.343], [10.532, 0.74, 5.636], [4.267, 1.567, 8.632], [9.896, 10.011, 3.909], [4.563, 9.204, 5.478], [4.974, 6.573, 5.206], [2.908, 5.59, 2.382], [1.648, 10.224, 4.451], [0.156, 4.251, 2.673], [9.42, 5.488, 7.123], [7.8, 1.73, 6.386], [1.337, 5.043, 5.221], [9.035, 7.999, 8.929], [7.299, 8.081, 4.416], [4.174, 0.843, 3.277], [8.32, 6.33, 2.432], [3.878, 8.677, 2.705], [9.157, 8.991, 1.419], [2.225, 10.508, 7.571], [2.434, 4.501, 10.757], [9.977, 6.507, 4.505]], "Si": [[0.244, 0.107, 4.26], [1.423, 3.227, 10.364]], "Sn": [[8.488, 0.296, 5.152], [7.874, 10.545, 1.285], [9.225, 4.838, 3.565], [0.908, 3.211, 4.475], [6.465, 8.818, 6.12], [0.126, 6.279, 6.244], [5.045, 1.187, 10.425], [4.224, 2.558, 4.404], [5.24, 5.691, 6.971], [10.16, 9.237, 7.905], [1.962, 8.733, 3.039], [7.146, 8.575, 9.107]]}}, "structure_relaxed_by_dft": {"cubic_cell_side_angstrom": 10.881, "positions_angstrom": {"In": [[3.359, 3.092, 7.466], [10.039, 5.332, 9.172], [7.041, 3.854, 9.358], [2.802, 9.418, 9.31], [6.431, 6.253, 3.753], [7.139, 5.998, 0.707], [2.543, 1.068, 1.928], [2.484, 6.324, 9.223], [8.389, 3.756, 6.506], [3.13, 5.79, 4.409], [8.706, 1.204, 9.418], [4.748, 8.294, 0.874], [5.972, 0.973, 7.272], [5.236, 10.0, 3.625], [2.633, 8.929, 6.23], [9.216, 8.06, 3.322], [0.906, 1.175, 7.45], [4.218, 4.341, 1.319], [1.083, 5.663, 1.363], [6.883, 2.538, 2.312], [10.274, 2.511, 1.475], [0.054, 8.626, 0.396]], "O": [[5.337, 3.621, 3.119], [6.417, 1.077, 0.978], [2.569, 2.96, 3.353], [4.005, 4.246, 5.658], [2.106, 7.572, 4.693], [4.499, 1.716, 6.106], [3.265, 7.832, 7.919], [0.955, 5.662, 8.014], [6.462, 4.197, 7.388], [8.96, 3.176, 8.605], [6.472, 7.248, 7.457], [7.513, 4.692, 4.655], [8.561, 9.567, 6.523], [6.109, 9.822, 7.88], [3.957, 4.994, 8.339], [0.48, 7.583, 2.275], [10.805, 3.874, 10.611], [6.544, 10.656, 5.19], [1.516, 10.079, 1.602], [8.572, 3.622, 2.024], [6.165, 7.525, 10.43], [9.855, 3.418, 4.924], [1.269, 2.018, 0.567], [3.892, 2.266, 0.744], [0.401, 8.243, 6.604], [6.362, 9.364, 1.977], [0.672, 9.248, 9.449], [1.655, 2.691, 8.829], [0.285, 6.591, 10.594], [0.429, 1.412, 3.246], [1.809, 2.4, 6.079], [7.714, 10.195, 10.116], [4.241, 10.225, 10.615], [2.968, 7.702, 10.739], [10.12, 0.315, 8.261], [8.139, 5.519, 9.922], [9.244, 1.017, 0.544], [8.002, 0.882, 3.165], [5.445, 6.305, 1.913], [6.681, 1.746, 9.218], [6.095, 4.074, 0.349], [10.521, 0.744, 5.627], [4.242, 1.554, 8.624], [9.881, 9.985, 3.911], [4.561, 9.191, 5.47], [4.968, 6.574, 5.207], [2.889, 5.588, 2.374], [1.656, 10.21, 4.434], [0.156, 4.239, 2.669], [9.387, 5.51, 7.105], [7.797, 1.727, 6.39], [1.34, 5.028, 5.217], [9.035, 7.977, 8.937], [7.292, 8.059, 4.409], [4.185, 0.853, 3.266], [8.303, 6.312, 2.424], [3.863, 8.677, 2.698], [9.143, 8.978, 1.414], [2.233, 10.49, 7.553], [2.43, 4.493, 10.738], [9.967, 6.488, 4.49]], "Si": [[0.247, 0.107, 4.246], [1.416, 3.224, 10.344]], "Sn": [[8.48, 0.299, 5.15], [7.864, 10.529, 1.283], [9.207, 4.822, 3.558], [0.91, 3.205, 4.465], [6.459, 8.795, 6.11], [0.131, 6.271, 6.23], [5.034, 1.181, 10.408], [4.218, 2.557, 4.399], [5.227, 5.681, 6.967], [10.145, 9.221, 7.895], [1.949, 8.712, 3.028], [7.141, 8.55, 9.094]]}}, "run_times": ["r²SCAN response to a field in our DFT code, 4 runs (97 to 102 atoms): 29 to 35 s each on one H100."]}